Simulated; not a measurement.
{"formula": "NaTl3Be2Cl8", "space_group": "P-3m1", "property": "electric field gradients and quadrupole couplings", "method": {"name": "r²SCAN+rVV10", "program": "dft", "known_error": "In our tests on 74 crystals, 83 quadrupole couplings of various elements lay typically 10% from the measured ones, and within 25% four times in five, though small ones can be far off."}, "notes": ["The gradients are for atoms at rest. Vzz is the tensor's principal value of largest size. A coupling is the size of eQVzz/h, for the isotope's tabulated quadrupole moment Q (Stone, IAEA, INDC(NDS)-0833, 2021). A site's number counts its element's sites in the structure's order.", "Spin–orbit coupling is left out, which can move the gradients at and beside Tl. In our tests it moved some heavy elements' by next to nothing, and Bi's in Bi₂Se₃ by over half.", "We haven't compared a gradient at Tl1 and Tl2 with measurement, so the known error doesn't cover it.", "The remaining notes are on the crystal's structure and ground state.", "Without spin–orbit coupling, the gap in r²SCAN+rVV10 of a halide of Tl or Pb is typically about 10% too narrow.", "With spin–orbit coupling a gap in r²SCAN+rVV10 is usually too narrow, so it needn't be nearer the real one than the gap without."], "values": {"sites": {"Na": {"Vzz_1e21_V_per_m2": -0.22, "asymmetry": 0.0, "isotope": "23Na", "quadrupole_coupling_size_MHz": 0.559, "highest_NQR_line_MHz": 0.279}, "Tl1": {"Vzz_1e21_V_per_m2": -7.35, "asymmetry": 0.0}, "Tl2": {"Vzz_1e21_V_per_m2": -4.56, "asymmetry": 0.0}, "Be": {"Vzz_1e21_V_per_m2": -0.185, "asymmetry": 0.0, "isotope": "9Be", "quadrupole_coupling_size_MHz": 0.237, "highest_NQR_line_MHz": 0.119}, "Cl1": {"Vzz_1e21_V_per_m2": 11.1, "asymmetry": 0.0, "Vzz_axis": "along c (towards a neighbouring Be)", "isotope": "35Cl", "quadrupole_coupling_size_MHz": 22.0, "highest_NQR_line_MHz": 11.0}, "Cl2": {"Vzz_1e21_V_per_m2": 7.09, "asymmetry": 0.03, "Vzz_axis": "towards a neighbouring Be", "isotope": "35Cl", "quadrupole_coupling_size_MHz": 14.0, "highest_NQR_line_MHz": 7.0}}}, "structure": {"cell": {"a": 6.802, "c": 8.699}, "sites": [["Na", "1a", 0, 0, 0], ["Tl", "1b", 0, 0, 0.5], ["Tl", "2d", "1/3", "2/3", 0.1406], ["Be", "2d", "1/3", "2/3", 0.7119], ["Cl", "2d", "1/3", "2/3", 0.4849], ["Cl", "6i", 0.1733, 0.8267, 0.8001]], "relaxed_in": "r²SCAN+rVV10", "starting_structure": "a calculated one, made by putting other elements into a structure from the Materials Project or the Crystallography Open Database and relaxing it with the learned potential PET-OMat"}, "ground_state": {"method": "r²SCAN+rVV10", "program": "dft", "energy_above_hull_meV_per_atom": 21, "magnetic_order": "none"}, "notes_on_the_results": {"notes": ["By Löwdin's projections, Cl1's p orbital along the axis of Vzz holds 1.66 electrons, and the two across it 1.89 each on average; Cl2's p orbital along the axis of Vzz holds 1.73 electrons, and the two across it 1.86 each on average. These counts move charge from anions to cations, so they compare only between sites with like neighbours, and to about 0.03 electron. In our tests such counts followed large changes of a gradient, but not always those of about 10%."]}, "run_times": {"this_property": ["r²SCAN+rVV10 single point with electric field gradients (14 atoms, 144 k-points): 34 s on 4 vCPUs (Intel Xeon).", "r²SCAN+rVV10 single point (14 atoms, 144 k-points): 40 s on 4 vCPUs (Intel Xeon).", "Together these used 4.9 vCPU-minutes."]}}